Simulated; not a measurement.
{"formula": "RbTiO(AsO4)", "space_group": "Pna2_1", "property": "the electronic and static permittivities, Born charges and optical vibrations at Γ", "method": {"name": "the dielectric response, starting from the crystal as relaxed in BLYP", "program": "our DFT code", "run_in": "BLYP", "as_run": ["Our DFT code calculated the response to a field and the vibrations at Γ by perturbation theory in BLYP, for the relaxed crystal. The k-mesh may be coarse for the vibrations. It wasn't refined further, since a small error in their forces would change the static permittivity by under 4%."], "by_quantity": ["birefringence: BLYP, of the electrons alone, at long wavelengths; in size", "refractive index: BLYP, of the electrons alone, at long wavelengths"], "in_general": "Perturbation theory gives the electronic permittivity and, except in most magnets, the Born charges. Where it can't take the ground state's functional, another stands in. Harmonic vibrations give the ions' part. Against measurements, r²SCAN's electronic permittivity was typically 5% off (HSE06's 2%), at worst 31% high or 66% low, and the top frequency 3%. Across 120 crystals, r²SCAN's static permittivity was typically 4% off below 20, and 21% above. Our DFT code gives the electrons' response and force constants. A repeat uses VASP. Our own scripts take slopes where runs give only forces or Berry phases, impose symmetry and sum rules, find the modes, and apply Gonze and Lee's formulas."}, "notes": ["Our DFT code calculated the response to a field and the vibrations at Γ by perturbation theory in BLYP, for the relaxed crystal. The k-mesh may be coarse for the vibrations. It wasn't refined further, since a small error in their forces would change the static permittivity by under 4%."], "structure": {"cell": {"a": 13.606, "b": 6.843, "c": 11.012}, "sites": [["Rb", "4a", 0.1088, 0.1958, 0], ["Rb", "4a", 0.1179, 0.7831, 0.2501], ["Ti", "4a", 0.1289, 0.5045, 0.5756], ["Ti", "4a", 0.2484, 0.7681, 0.8257], ["As", "4a", -0.0002, 0.3324, 0.3179], ["As", "4a", 0.1794, 0.006, 0.5656], ["O", "4a", 0.0134, 0.5351, 0.6849], ["O", "4a", 0.0142, 0.4933, 0.4334], ["O", "4a", 0.1015, 0.8168, 0.8411], ["O", "4a", 0.1036, 0.1918, 0.2935], ["O", "4a", 0.1084, 0.2063, 0.5981], ["O", "4a", 0.1104, 0.8043, 0.529], ["O", "4a", 0.2182, 0.5601, 0.6851], ["O", "4a", 0.2178, 0.4462, 0.4375], ["O", "4a", 0.244, 0.5449, 0.9417], ["O", "4a", 0.2437, 0.461, 0.1867]], "relaxed_in": "BLYP", "starting_structure": "a measured one from the Crystallography Open Database"}, "values": {"electronic_permittivity": 3.74, "static_permittivity": 18.6, "refractive_index": 1.933, "birefringence": 0.086, "lowest_optical_vibration_at_Γ_in_cm⁻¹": 40, "highest_vibration_at_Γ_without_the_longitudinal_shift_in_cm⁻¹": 868, "highest_vibration_at_Γ_with_the_longitudinal_shift_in_cm⁻¹": 869}, "notes_on_the_results": {"notes": ["Electronic permittivity ε∞, with the ions held: 3.62 along a, 3.64 along b and 3.95 along c, with a mean of 3.74. Well below the gap and above the vibrations, the mean gives a refractive index of 1.933, and the birefringence is 0.086.", "Born charges in e, as means over directions, with their range over an element's sites: Rb +1.28 to +1.29, Ti +5.47 to +5.73, As +3.90 to +3.98, O −2.62 to −1.97.", "Static permittivity, with the ions free and the cell held: 16.3 along a, 16.8 along b and 22.8 along c, with a mean of 18.6. Of the 14.9 that the ions add to the mean, 1.31 comes from the vibration at 217 cm⁻¹ (kinetic energy 70% O, 15% Ti and 15% As) and 1.26 from that at 225 cm⁻¹ (65% O and 26% Ti). The lowest vibration that adds 0.1 or more is at 40 cm⁻¹ (40% Rb, 32% O, 14% Ti and 14% As), and adds 0.34. The polar vibrations' mean frequency, weighted by what each adds and taken over inverse squares, is 119 cm⁻¹.", "Optical vibrations at Γ, without the longitudinal shift, run from 40 to 868 cm⁻¹, and number 189. The lowest one's kinetic energy is 40% Rb, 32% O, 14% Ti and 14% As, and the highest one's 85% O. With the field that a long polar wave brings, the highest frequency in any direction is 869 cm⁻¹."]}, "run_times": {"this_calculation": ["Our DFT code, BLYP DFPT Γ-point phonons, permittivity and Born charges with their ground state (64 atoms, 8 k-points, further k-points of its own for the field's response): 9.0 min on 16 vCPUs (Intel Xeon)."]}}